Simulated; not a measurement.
{"material": "amorphous SiO₂/largely crystalline HfO₂ with an oxide layer of 50% Dy and 50% V", "family": "dipole layers between amorphous silica and largely crystalline hafnia", "design": {"dopant": "Dy", "codopant": "V", "share": 50}, "added_cations_1e14_per_cm2": {"Dy": 3.63, "V": 3.63}, "method": "Learned potentials made this structure. NEP89 quenched the two films, and PET-MAD relaxed them, and then, with every mass set to 25 u, melted the middle of the stack at 5000 K, held it at 3200 K for 4.5 ps, cooled it to 1400 K in 9 ps and then to 100 K, and relaxed it. r²SCAN in our DFT code at 500 eV (PAW, Γ point, dipole correction) then relaxed it for up to 12 steps, towards 0.12 eV/Å. Atoms tagged 0 stayed where the potentials put them, and those tagged 2 moved as one body. The undoped stacks' and crystalline oxides' values were calculated beforehand in our DFT code, with the same PAW files. A threshold shift is the vacuum step of a blank, which is the same stack with a layer of HfO₂, less this stack's. The learned potential is poor for open 4f shells, so it melted Y in place of Dy, and only the DFT relaxation tells the two apart. There Dy is trivalent, with its 4f electrons held in the core, so their levels are left out of the gap.", "check_against_measurements": "This method missed its check: for six elements, differences between mean shifts were 0.32 V off, where 0.25 was allowed and predicting no change gives 0.44. That supports a large change's direction, and not its size. The other quantities are unchecked. Measured with Dy alone, in other stacks: about −0.25 V from a 1 nm cap, of which an unknown share reached the interface (Van Elshocht et al., Journal of Vacuum Science and Technology B 27, 209, 2009). No measured shift was compared for V.", "limits": "There is no silicon channel, gate metal or fixed charge, and the layer was put at the interface by hand. The potentials have no explicit long-range electrostatics. PET-MAD's energies favour large dipoles more than r²SCAN's do, so it probably exaggerates differences between layers. The slab's free faces can set its gap. The melt's height is fixed by an assumed volume for each oxide, which the added thickness mostly repeats.", "note": "This is one small glass. Its step scatters from glass to glass by 0.6 to 1.2 V, depending on the layer, so only the mean of many is a prediction. A state's shares are as our DFT code divides it among the atoms, and another division would give other shares.", "caution": "Some of these results are doubtful; see the notes after them.", "zero_of_the_shifts": "The blank only adds HfO₂ to HfO₂, which should shift nothing, yet its vacuum step lies 0.26 ± 0.05 V from that of the stack with no layer, for an unknown cause. So the zero of these shifts is unsure by about that much, and those from the blank were mostly more negative than the measured ones.", "threshold_shift_of_all_cells_V": {"mean": -0.297, "standard_error": 0.083, "cells": 126, "mean_from_the_stack_with_no_layer": -0.037}, "r2SCAN": {"vacuum_step_hafnia_less_silica_eV": -1.413, "slab_gap_eV": 1.596, "highest_filled_state_shares": {"O": 0.95, "Si": 0.0, "Hf": 0.01, "V": 0.01, "Dy": 0.02}, "lowest_empty_state_shares": {"O": 0.24, "Si": 0.0, "Hf": 0.03, "V": 0.73, "Dy": 0.0}, "threshold_shift_V": 0.031, "largest_force_left_eV_per_angstrom": 0.106, "dopants": {"Dy": {"effective_coordination_number": 5.03, "oxygen_bond_angstrom": 2.237, "share_of_its_oxygens_on_Si": 0.25, "share_of_its_oxygens_on_Hf": 0.7}, "V": {"effective_coordination_number": 3.9, "oxygen_bond_angstrom": 1.732, "share_of_its_oxygens_on_Si": 0.18, "share_of_its_oxygens_on_Hf": 0.71}}, "Si_O_Si_bridges": 44, "oxygens_on_one_Si": 8, "O_O_bonds": 0}, "structure_from_the_learned_potentials": {"cell_angstrom": [10.5, 10.5, 30.0], "elements": "O O O O O O O O Si O Si O O O Si O Si O O Si O Si O O Si Si Si O O O Si O O O Si O Si O O O Si O O O O O O O O Si Si Si Si O Si O O O O Si O O Si O Si O Si O O O Si Si Hf O O Hf Hf O O O O Hf O O O O O Hf O Hf O O O O Hf O O Hf O Hf O Hf O O O O O O Hf O O O O Hf Hf Hf O Hf O O Hf O O O Hf O Hf O O O Hf Hf O O Hf O Hf O O O Hf O Hf O O O V V O O O O O O O O V Dy O Dy Dy O Dy O O O V O", "tags": "001010101101101100101000000111100101010101101000101000101111001110101011212122221212212111121121211212122211222212112122112122122122112111121211111111111111111111111111", "positions_angstrom": [[5.346, 7.885, 5.734], [6.791, 5.822, 6.135], [8.019, 9.654, 10.511], [0.037, 2.566, 6.95], [6.277, 8.628, 12.252], [3.437, 4.273, 8.369], [8.333, 7.125, 11.609], [1.665, 0.792, 5.982], [5.896, 10.1, 12.829], [8.142, 4.707, 12.706], [1.586, 2.216, 6.744], [7.254, 5.005, 10.191], [1.353, 9.745, 10.677], [2.336, 8.826, 7.48], [8.114, 0.572, 9.711], [1.892, 3.518, 10.274], [7.77, 0.373, 6.583], [4.191, 5.452, 6.11], [6.521, 3.729, 14.512], [1.474, 7.513, 7.957], [7.049, 1.634, 10.343], [8.383, 5.905, 6.404], [7.542, 0.557, 8.178], [5.347, 9.317, 7.93], [9.937, 8.491, 6.194], [5.214, 8.133, 9.045], [2.143, 9.734, 6.119], [0.632, 4.055, 12.714], [5.122, 0.556, 11.756], [3.938, 8.505, 10.052], [0.304, 0.425, 11.159], [5.153, 6.782, 8.13], [8.458, 3.424, 8.269], [3.119, 3.257, 12.607], [2.932, 2.97, 9.184], [6.063, 2.928, 12.236], [5.375, 6.476, 6.532], [9.339, 0.03, 14.96], [8.534, 5.994, 8.029], [5.085, 9.905, 14.16], [9.028, 3.075, 6.771], [8.597, 2.297, 13.485], [9.603, 5.074, 10.352], [8.937, 9.77, 6.284], [2.463, 7.987, 12.26], [9.098, 7.178, 5.657], [3.725, 9.862, 5.678], [1.899, 6.135, 7.177], [9.718, 0.885, 9.963], [8.52, 4.809, 9.14], [7.347, 8.316, 11.09], [2.922, 4.879, 6.938], [5.168, 9.394, 6.302], [10.449, 7.977, 7.648], [8.838, 0.646, 13.537], [0.84, 8.941, 5.415], [6.526, 7.766, 9.849], [1.19, 1.622, 11.717], [9.854, 0.041, 12.44], [1.683, 3.176, 11.884], [6.382, 10.398, 5.869], [2.355, 1.893, 8.13], [2.38, 8.435, 10.671], [4.352, 2.388, 9.978], [7.372, 3.331, 13.164], [8.192, 1.866, 6.074], [5.566, 1.924, 10.972], [2.261, 3.598, 6.146], [1.692, 7.402, 9.579], [8.988, 4.465, 5.92], [2.388, 7.948, 13.933], [8.336, 5.527, 11.327], [3.805, 2.446, 24.16], [0.944, 9.488, 19.183], [2.516, 4.2, 24.53], [5.281, 7.687, 19.21], [1.139, 4.198, 23.06], [0.017, 9.449, 22.764], [7.797, 5.942, 22.569], [7.792, 9.443, 22.569], [9.401, 2.711, 19.006], [3.802, 9.446, 24.161], [3.544, 4.327, 16.012], [5.27, 5.947, 22.762], [4.956, 7.696, 24.581], [6.717, 4.183, 20.839], [2.543, 9.447, 22.577], [5.46, 4.222, 19.105], [8.65, 5.092, 15.69], [5.451, 8.429, 15.505], [1.297, 4.324, 20.843], [7.761, 7.695, 24.522], [6.567, 9.342, 18.956], [4.918, 7.576, 17.192], [1.139, 7.699, 23.062], [9.092, 7.842, 20.066], [2.511, 0.697, 24.532], [2.627, 9.443, 20.454], [1.347, 7.602, 20.842], [3.807, 5.946, 24.158], [9.113, 0.559, 20.307], [6.39, 4.198, 23.055], [9.233, 4.101, 20.99], [10.202, 7.699, 24.585], [4.958, 4.197, 24.582], [2.513, 7.7, 24.533], [3.804, 0.785, 20.478], [1.691, 6.294, 18.586], [9.05, 9.446, 24.153], [2.547, 5.95, 22.576], [0.02, 2.449, 22.764], [5.266, 9.449, 22.765], [3.943, 4.174, 20.65], [9.052, 2.448, 24.154], [0.215, 0.915, 18.992], [2.358, 2.839, 16.897], [4.953, 0.698, 24.584], [2.804, 2.505, 20.403], [7.76, 0.699, 24.518], [10.2, 0.698, 24.582], [0.242, 7.65, 18.848], [6.52, 2.42, 18.953], [7.763, 4.2, 24.531], [6.7, 7.678, 20.972], [6.383, 0.698, 23.052], [7.794, 2.456, 22.57], [7.837, 9.479, 20.47], [0.022, 5.95, 22.769], [10.204, 4.196, 24.584], [1.319, 0.862, 20.826], [1.137, 0.698, 23.06], [9.052, 5.946, 24.156], [1.559, 0.758, 17.28], [1.361, 6.819, 14.511], [6.386, 7.698, 23.052], [3.92, 9.258, 18.995], [2.774, 5.979, 20.387], [7.263, 9.284, 16.197], [6.68, 6.019, 19.081], [2.545, 2.444, 22.578], [8.036, 6.033, 20.47], [5.267, 2.449, 22.764], [7.854, 2.316, 20.429], [9.721, 5.568, 19.074], [4.138, 5.84, 18.801], [1.295, 2.769, 18.946], [8.895, 9.63, 16.462], [10.337, 4.077, 19.69], [0.9, 3.947, 16.222], [3.893, 2.691, 18.489], [6.462, 6.637, 15.134], [6.643, 0.687, 20.946], [2.131, 9.486, 14.531], [3.914, 7.593, 20.764], [7.334, 0.214, 13.212], [9.728, 8.241, 17.091], [6.991, 5.106, 15.689], [3.088, 6.388, 16.731], [6.257, 4.551, 17.086], [0.144, 4.979, 14.551], [5.127, 0.605, 18.742], [3.046, 1.726, 15.436], [4.225, 3.08, 14.324], [3.792, 7.481, 14.691], [4.192, 10.089, 16.546], [2.084, 8.593, 16.93], [2.513, 10.046, 16.224], [9.136, 0.242, 17.689]]}, "structure_after_r2SCAN": {"cell_angstrom": [10.5, 10.5, 30.0], "elements": "O O O O O O O O Si O Si O O O Si O Si O O Si O Si O O Si Si Si O O O Si O O O Si O Si O O O Si O O O O O O O O Si Si Si Si O Si O O O O Si O O Si O Si O Si O O O Si Si Hf O O Hf Hf O O O O Hf O O O O O Hf O Hf O O O O Hf O O Hf O Hf O Hf O O O O O O Hf O O O O Hf Hf Hf O Hf O O Hf O O O Hf O Hf O O O Hf Hf O O Hf O Hf O O O Hf O Hf O O O V V O O O O O O O O V Dy O Dy Dy O Dy O O O V O", "tags": "001010101101101100101000000111100101010101101000101000101111001110101011212122221212212111121121211212122211222212112122112122122122112111121211111111111111111111111111", "positions_angstrom": [[5.346, 7.885, 5.734], [6.791, 5.822, 6.135], [7.997, 9.682, 10.493], [0.037, 2.566, 6.95], [6.3, 8.639, 12.266], [3.437, 4.273, 8.369], [8.343, 7.148, 11.594], [1.665, 0.792, 5.982], [5.848, 10.134, 12.731], [8.118, 4.737, 12.689], [1.586, 2.216, 6.744], [7.247, 5.014, 10.182], [1.356, 9.778, 10.58], [2.336, 8.826, 7.48], [8.131, 0.591, 9.686], [1.869, 3.517, 10.245], [7.77, 0.373, 6.583], [4.191, 5.452, 6.11], [6.468, 3.669, 14.412], [1.474, 7.513, 7.957], [7.1, 1.693, 10.295], [8.383, 5.905, 6.404], [7.542, 0.557, 8.178], [5.347, 9.317, 7.93], [9.937, 8.491, 6.194], [5.214, 8.133, 9.045], [2.143, 9.734, 6.119], [0.576, 4.072, 12.637], [5.15, 0.526, 11.566], [3.923, 8.502, 10.029], [0.302, 0.437, 11.085], [5.153, 6.782, 8.13], [8.458, 3.424, 8.269], [3.082, 3.254, 12.551], [2.932, 2.97, 9.184], [6.043, 2.938, 12.131], [5.375, 6.476, 6.532], [9.284, 0.05, 14.816], [8.534, 5.994, 8.029], [4.913, 9.989, 13.987], [9.028, 3.075, 6.771], [8.595, 2.327, 13.346], [9.599, 5.099, 10.345], [8.937, 9.77, 6.284], [2.316, 7.931, 12.134], [9.098, 7.178, 5.657], [3.725, 9.862, 5.678], [1.899, 6.135, 7.177], [9.733, 0.894, 9.882], [8.52, 4.809, 9.14], [7.351, 8.338, 11.082], [2.922, 4.879, 6.938], [5.168, 9.394, 6.302], [10.449, 7.977, 7.648], [8.786, 0.677, 13.402], [0.84, 8.941, 5.415], [6.517, 7.771, 9.861], [1.158, 1.626, 11.696], [9.795, 0.038, 12.321], [1.642, 3.185, 11.847], [6.382, 10.398, 5.869], [2.355, 1.893, 8.13], [2.35, 8.446, 10.593], [4.361, 2.401, 9.916], [7.332, 3.328, 13.069], [8.192, 1.866, 6.074], [5.588, 1.936, 10.872], [2.261, 3.598, 6.146], [1.671, 7.378, 9.556], [8.988, 4.465, 5.92], [2.18, 7.957, 13.767], [8.327, 5.554, 11.304], [3.311, 2.454, 23.816], [0.547, 9.48, 18.864], [2.022, 4.207, 24.186], [4.869, 7.69, 18.924], [0.646, 4.205, 22.716], [-0.476, 9.456, 22.419], [7.303, 5.949, 22.225], [7.298, 9.45, 22.224], [8.987, 2.709, 18.659], [3.308, 9.454, 23.816], [3.316, 4.268, 15.811], [4.777, 5.954, 22.418], [4.462, 7.704, 24.237], [6.241, 4.18, 20.517], [2.05, 9.454, 22.233], [5.037, 4.221, 18.799], [8.432, 5.183, 15.641], [5.203, 8.409, 15.274], [0.818, 4.327, 20.51], [7.268, 7.702, 24.177], [6.181, 9.334, 18.603], [4.591, 7.557, 16.912], [0.645, 7.706, 22.718], [8.652, 7.843, 19.737], [2.017, 0.704, 24.187], [2.212, 9.444, 20.128], [0.88, 7.589, 20.52], [3.314, 5.954, 23.814], [8.685, 0.58, 20.01], [5.897, 4.205, 22.711], [8.756, 4.106, 20.64], [9.708, 7.706, 24.241], [4.464, 4.204, 24.238], [2.02, 7.707, 24.189], [3.357, 0.78, 20.183], [1.303, 6.314, 18.261], [8.556, 9.454, 23.808], [2.054, 5.958, 22.232], [-0.474, 2.456, 22.42], [4.772, 9.456, 22.421], [3.476, 4.184, 20.351], [8.558, 2.455, 23.809], [-0.181, 0.906, 18.69], [2.029, 2.831, 16.642], [4.46, 0.705, 24.24], [2.371, 2.503, 20.097], [7.266, 0.706, 24.173], [9.707, 0.705, 24.237], [-0.156, 7.63, 18.577], [6.131, 2.439, 18.606], [7.269, 4.207, 24.186], [6.251, 7.697, 20.637], [5.89, 0.706, 22.708], [7.3, 2.463, 22.225], [7.417, 9.488, 20.129], [-0.471, 5.957, 22.424], [9.711, 4.203, 24.239], [0.87, 0.871, 20.505], [0.643, 0.705, 22.716], [8.558, 5.953, 23.811], [1.24, 0.765, 17.024], [1.161, 6.844, 14.401], [5.892, 7.706, 22.707], [3.534, 9.263, 18.713], [2.344, 5.98, 20.067], [7.069, 9.212, 15.825], [6.281, 6.026, 18.767], [2.052, 2.452, 22.234], [7.613, 6.043, 20.143], [4.774, 2.456, 22.42], [7.429, 2.316, 20.09], [9.31, 5.574, 18.745], [3.74, 5.851, 18.51], [0.879, 2.776, 18.628], [8.663, 9.586, 16.188], [9.895, 4.071, 19.352], [0.656, 4.079, 16.026], [3.498, 2.68, 18.223], [6.209, 6.606, 14.878], [6.181, 0.689, 20.578], [1.932, 9.515, 14.275], [3.454, 7.599, 20.462], [7.249, 0.308, 13.151], [9.484, 8.184, 16.753], [6.779, 5.13, 15.526], [2.748, 6.356, 16.427], [5.913, 4.568, 16.84], [-0.13, 5.058, 14.372], [4.749, 0.603, 18.484], [2.742, 1.69, 15.211], [4.141, 2.967, 14.266], [3.582, 7.47, 14.466], [3.958, 10.132, 16.332], [1.845, 8.643, 16.645], [2.274, 10.097, 15.976], [8.752, 0.161, 17.467]]}, "notes_on_the_results": {"known_limit": "Where our DFT code holds a lanthanide's 4f shell in the core, it uses pslibrary's PAW files with an added f projector. That projector was set by agreement with VASP, so a repeat in VASP isn't wholly independent. "}, "run_times": ["melt and quench of 2 cells with the learned potential PET-MAD, 64 runs (168 atoms): 2,543 to 5,725 s each on 4 vCPUs (AMD EPYC, Intel Xeon).", "r²SCAN relaxation in our DFT code, 128 runs (168 atoms): 115 to 1,198 s each on 16 vCPUs (AMD EPYC, Intel Xeon).", "HSE06 single point in our DFT code, 4 runs (168 atoms): 693 to 1,513 s each on 16 vCPUs (AMD EPYC, Intel Xeon)."]}